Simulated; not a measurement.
{"formula": "Na2Cu2UTe4", "space_group": "C2/m", "property": "band gap", "method": {"name": "HSE06, without phonons or spin–orbit coupling", "program": "dft", "known_error": "We have no test on such magnets, and in our tests on four magnetic dioxides of actinides HSE06 missed the measured gap by 0.3 eV on average."}, "notes": ["Whether the gap is direct is judged in the zone of the magnetic cell, which is twice as large as the crystal's primitive cell and folds its bands.", "HSE06 with spin–orbit coupling isn't set up here for magnets.", "Spin–orbit coupling, which is left out, splits a partly filled f shell, and may change this gap markedly.", "The remaining notes are on the crystal's structure and ground state.", "A partly filled 5f shell has several states in r²SCAN, and a calculation can end in one that is up to 0.1 eV per atom above the lowest, with another gap and another ranking of the magnetic orders. In our tests, r²SCAN's volumes for metals with moments on uranium ran from 4% too small to 7% too large.", "DFT can miss strong correlation in the 5f bands of uranium, so the real states at the Fermi level may be quite different.", "r²SCAN+rVV10 can give a metal moments that are too large, or that the real one lacks, and can choose the wrong order."], "caution": "The crystal's structure or ground state is in some doubt; see the notes after the results.", "values": {"band_gap_eV": 1.05, "gap_type": "direct", "least_direct_gap_eV": 1.05, "band_gap_with_spin_orbit_eV": null}, "structure": {"cell": {"a": 15.379, "b": 4.245, "c": 8.071, "beta": 113.31}, "sites": [["Na", "4i", 0.13, 0, 0.5604], ["Cu", "4i", 0.31, 0, -0.0018], ["U", "2a", 0, 0, 0], ["Te", "4i", 0.2136, 0, 0.2115], ["Te", "4i", 0.4819, 0, 0.2548]], "relaxed_in": "r²SCAN+rVV10", "starting_structure": "a calculated one from the Alexandria database"}, "ground_state": {"method": "r²SCAN+rVV10", "program": "dft", "energy_above_hull_meV_per_atom": 12, "band_gap_eV": 0.0, "band_gap_with_spin_orbit_eV": 0.0, "magnetic_order": "antiferromagnetic"}, "notes_on_the_results": {"notes": ["The structure was relaxed as a metal's, since r²SCAN+rVV10 leaves it no gap.", "The remaining notes are on the crystal's structure and ground state.", "The ground state's moments on uranium are the spins alone, without the orbital moments that spin–orbit coupling brings. The real moments on uranium, and their order, may be quite different, and in many such metals they vanish."]}, "run_times": {"this_property": ["HSE06 single point with band energies, 2 runs (18 atoms, 40 k-points, bands at 6 k-points, spin-polarised): 52 to 69 min each on 32 vCPUs.", "PBEsol+U single point, 2 runs (18 atoms, 12 k-points, spin-polarised): 25 to 76 s each on 4 vCPUs (AMD EPYC).", "PBEsol+U search for the lowest filling of the orbitals (18 atoms, 12 k-points, spin-polarised, light settings): 3.1 min on 4 vCPUs (Intel Xeon).", "Together these used 65 vCPU-hours."]}}